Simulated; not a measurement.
{"formula": "Cu3Fe4V6O24", "space_group": "P1", "property": "relaxed structure and formation energy", "method": {"name": "r²SCAN+U (U = 2.5 eV on Fe and 1 eV on V)", "program": "dft", "known_error": "On oxides and halides with a U in our tests, it missed measured formation enthalpies by 0.03 eV per atom and volumes by 1% on average. Its competing phases and elements may have used any of our builds. Put on one zero, their energies agreed within 0.13 meV per atom in nine of ten, but about one magnetic run in fifty ended in another state."}, "notes": ["A learned potential took the relaxation's first steps, and DFT finished it. No distortion of lower symmetry was looked for, except any that an order of spins or orbitals brings, so the crystal may be unstable against one.", "The hull is built from a list of measured and predicted phases of these elements, in the same method. Most of those were relaxed by a learned potential and then loosely by DFT, which in a few left the potential's cell as it was.", "The energies of the metals with a U, and of O₂, F₂ and Cl₂, each have a shift that is fitted to measured formation enthalpies.", "A label such as Cu1 counts that element's sites, in the structure's order.", "The formation energy is relative to fcc Cu, Fe's fitted energy, V's fitted energy and O₂'s fitted energy.", "r²SCAN binds monovalent Cu in oxides too weakly against divalent Cu and the metal, by about 0.1 eV for each Cu atom in our test against measurement. So it makes Cu₂O unstable against CuO and Cu, though the real one is stable.", "r²SCAN+U can choose the wrong magnetic order, or give one to a crystal that really has none."], "caution": "Some of these results are doubtful; see the notes after them.", "structure": {"cell": {"a": 6.576, "b": 8.023, "c": 9.761, "alpha": 106.26, "beta": 103.54, "gamma": 102.26}, "sites": [["Cu", "1a", 0, 0, 0], ["Cu", "1a", 0.272, 0.7817, 0.2792], ["Cu", "1a", 0.7189, 0.2016, 0.7041], ["Fe", "1a", 0.048, 0.7075, 0.5144], ["Fe", "1a", 0.3857, 0.4454, 0.1114], ["Fe", "1a", 0.6251, 0.5515, 0.8929], ["Fe", "1a", 0.9627, 0.2984, 0.4951], ["V", "1a", 0.114, 0.6066, 0.8424], ["V", "1a", 0.2241, 0.156, 0.7733], ["V", "1a", 0.4193, 0.2362, 0.3856], ["V", "1a", 0.5957, 0.7736, 0.6282], ["V", "1a", 0.7835, 0.8464, 0.2328], ["V", "1a", 0.8958, 0.3962, 0.1679], ["O", "1a", 0.0066, 0.2111, 0.671], ["O", "1a", 0.0801, 0.5614, 0.6517], ["O", "1a", 0.1338, 0.5212, 0.1556], ["O", "1a", 0.1364, 0.8225, 0.9278], ["O", "1a", 0.1861, 0.9394, 0.6891], ["O", "1a", 0.211, 0.1916, 0.9577], ["O", "1a", 0.242, 0.2882, 0.478], ["O", "1a", 0.3189, 0.0168, 0.2723], ["O", "1a", 0.3354, 0.537, 0.9272], ["O", "1a", 0.3476, 0.742, 0.4977], ["O", "1a", 0.4475, 0.3633, 0.2733], ["O", "1a", 0.4787, 0.2689, 0.7698], ["O", "1a", 0.5281, 0.7287, 0.2298], ["O", "1a", 0.568, 0.6356, 0.7322], ["O", "1a", 0.6685, 0.2757, 0.5219], ["O", "1a", 0.6743, 0.4592, 0.0767], ["O", "1a", 0.7062, 0.9897, 0.7546], ["O", "1a", 0.7697, 0.7263, 0.5302], ["O", "1a", 0.7961, 0.8114, 0.0486], ["O", "1a", 0.8229, 0.0627, 0.3232], ["O", "1a", 0.8771, 0.1816, 0.0857], ["O", "1a", 0.8824, 0.4814, 0.8576], ["O", "1a", 0.9266, 0.4431, 0.3578], ["O", "1a", 0.9977, 0.7821, 0.3294]], "relaxed_in": "r²SCAN+U (U = 2.5 eV on Fe and 1 eV on V)", "before_relaxation": {"source": "a measured one from the Crystallography Open Database", "space_group": "P-1", "cell": {"a": 6.6, "b": 8.048, "c": 9.759, "alpha": 106.08, "beta": 103.72, "gamma": 102.28}, "sites": [["Cu", "1a", 0, 0, 0], ["Cu", "2i", 0.2774, 0.7915, 0.2907], ["Fe", "2i", 0.041, 0.7035, 0.5091], ["Fe", "2i", 0.3805, 0.4487, 0.1078], ["V", "2i", 0.1083, 0.6002, 0.8356], ["V", "2i", 0.2208, 0.1546, 0.7699], ["V", "2i", 0.4097, 0.2319, 0.3764], ["O", "2i", 0.004, 0.2157, 0.6681], ["O", "2i", 0.0778, 0.5591, 0.6444], ["O", "2i", 0.1285, 0.5225, 0.1494], ["O", "2i", 0.1301, 0.8131, 0.9202], ["O", "2i", 0.1765, 0.9381, 0.6833], ["O", "2i", 0.2077, 0.1913, 0.9518], ["O", "2i", 0.2396, 0.2842, 0.4721], ["O", "2i", 0.3004, 0.0146, 0.2568], ["O", "2i", 0.3314, 0.5362, 0.9267], ["O", "2i", 0.3417, 0.7373, 0.4889], ["O", "2i", 0.4389, 0.3637, 0.2704], ["O", "2i", 0.4733, 0.266, 0.7655]]}}, "values": {"formation_energy_eV_per_atom": -1.925, "energy_above_hull_meV_per_atom": 0, "band_gap_eV": 1.18, "gap_is_direct": false, "least_direct_gap_eV": 1.22, "density_g_per_cm3": 3.99, "volume_Å3_per_atom": 12.4, "magnetic_order": "ferrimagnetic", "kind_of_order_is_decided_in_this_method": false, "net_moment_μB_per_formula_unit": 1.0, "dimensions_of_bonding": 3, "is_polar": true, "nearest_neighbours_Å": {"V–O": 1.64, "Cu–O": 1.87, "Fe–O": 1.87}, "neighbours": {"Cu1": "5 O (2 at 1.90, 2 at 2.04 and 1 at 2.67 Å) [1 more O at 2.92 Å]", "Cu2 and Cu3": "5 O at 1.87 to 2.20 Å", "Fe1, Fe2 and Fe3": "6 O at 1.87 to 2.13 Å [FeO₆ octahedron, uneven bonds, angles 78 to 105°]", "Fe4": "6 O at 1.90 to 2.08 Å [FeO₆ octahedron, angles 80 to 101°]", "V1, V2, V3, V4, V5 and V6": "4 O at 1.64 to 1.78 Å [VO₄ tetrahedron, angles 106 to 113°]", "O1, O3, O6, O10, O15, O19, O22 and O24": "1 V at 1.70 to 1.77 Å, 1 Cu at 1.98 to 2.20 Å and 1 Fe at 1.97 to 2.09 Å", "O2, O9, O16 and O23": "1 V at 1.74 to 1.78 Å and 2 Fe at 1.99 to 2.11 Å", "O4, O8 and O21": "1 V at 1.65 to 1.68 Å and 1 Cu at 1.87 to 1.90 Å (V–O–Cu 141 to 151°)", "O5, O7, O11, O14, O18 and O20": "1 V at 1.64 to 1.71 Å and 1 Fe at 1.87 to 2.00 Å (V–O–Fe 153 to 160°)", "O12 and O13": "1 V at 1.73 to 1.74 Å, 1 Cu at 1.95 to 1.96 Å and 1 Fe at 2.12 to 2.13 Å", "O17": "1 V at 1.70 Å and 2 Cu at 1.89 and 2.67 Å"}, "shortest_distances_of_other_pairs_Å": {"Cu–Fe": 3.04, "Fe–Fe": 3.13, "Cu–V": 3.18, "Fe–V": 3.23, "V–V": 3.74, "Cu–Cu": 3.93}, "lowest_mixture_of_other_formulas": [{"formula": "Cu2V2O7", "space_group": "C2/c", "share_of_atoms": 0.446, "formation_energy_eV_per_atom": -1.796, "structure_is_from": "the Materials Project"}, {"formula": "Fe2V4O13", "space_group": "P2_1/c", "share_of_atoms": 0.385, "formation_energy_eV_per_atom": -2.169, "structure_is_from": "the Materials Project"}, {"formula": "Fe2O3", "space_group": "R-3c", "share_of_atoms": 0.169, "formation_energy_eV_per_atom": -1.703, "structure_is_from": "the Materials Project"}], "energy_above_that_mixture_meV_per_atom": -1}, "measured": ["Measured at an unlisted temperature, in space group P-1: a = 6.600 Å, b = 8.048 Å, c = 9.759 Å, α = 106.08°, β = 103.72° and γ = 102.28° (Lafontaine et al., Journal of Solid State Chemistry, 1994; COD 1000346). The relaxed volume is 0.7% smaller. The relaxed crystal is less symmetric than the measured one: its cell's shape differs by strains of up to 0.3%, and its atoms are displaced by up to 0.14 Å.", "Measured on Cu3Fe4(VO4)6 (lyonsite, Pnma): density 4.215 g/cm³ (single crystal, calculated from X-ray cell).", "Measured on V6Fe4Cu3O24 (P-1): volume 12.48 Å³/atom (diffraction)."], "notes_on_the_results": {"notes": ["The crystal's relaxation began in space group P-1 with 37 atoms in the primitive cell, and didn't keep that symmetry.", "Through its 5 O, Cu1 shares corners with 1 Cu (Cu–O–Cu 120°), 2 Fe and 5 V. Through its 5 O, Cu2 shares edges with 2 Fe, and corners with 5 V. Through its 5 O, Cu3 shares edges with 2 Fe, and corners with 1 Cu (Cu–O–Cu 120°) and 5 V. Through their 6 O, Fe1 and Fe4 each share edges with 1 Cu and 1 Fe, and corners with 6 V. Through their 6 O, Fe2 and Fe3 each share edges with 1 Cu and 1 Fe, and corners with 1 Cu and 6 V. Through its 4 O, each V shares corners with 2 to 3 Cu and 3 to 5 Fe.", "Another structure of this formula, a measured one (COD 1000346) in space group P-1, is level with the crystal, and has nearly the same volume.", "The magnetic order is undecided, since the lowest states are too close to rank with confidence.", "The gap depends on the order: in r²SCAN+U and on the same k-points, another state, with opposed spins and no net moment, has a gap that is 0.15 eV narrower.", "Occupations of the d shells' natural orbitals, out of 1 for each spin, with U = 2.5 eV on Fe and 1 eV on V: Fe1, majority 0.99 × 4, 0.98 and minority 0.25, 0.22, 0.12, 0.09, 0.07; Fe4, majority 0.99 × 4, 0.98 and minority 0.25, 0.22, 0.11, 0.09, 0.08; Fe2, majority 0.99 × 4, 0.98 and minority 0.25, 0.22, 0.12, 0.10, 0.08; Fe3, majority 0.99 × 4, 0.98 and minority 0.25, 0.22, 0.12, 0.10, 0.08. Other sites are left out.", "The band gap runs from the top of the valence bands at Γ in the majority spin to the bottom of the conduction bands at Γ in the other. The least direct gap within one spin lies at the zone-boundary point k = (0.5, 0, −0.5). Here k is in the reciprocal axes of the conventional cell.", "The crystal has moments on Cu, which has no U, and in our tests on such compounds the gap in r²SCAN+U was typically a third of HSE06's."]}, "run_times": {"relaxation_and_ground_state": ["The learned potential PET-OMat, first guess at the structure, which DFT may not use (37 atoms): 12 s on 4 vCPUs (Intel Xeon).", "r²SCAN+U single point, 73 runs: from 26 s (37 atoms, 60 k-points, light settings) to 3.4 min (74 atoms, 30 k-points, spin-polarised, light settings) on 16 vCPUs, summing to 2.0 h.", "r²SCAN+U relaxation, 4 runs (spin-polarised): from 1.7 min (74 atoms, 12 k-points, 8 steps) to 2.3 min (37 atoms, 36 k-points, 8 steps) on 16 vCPUs (AMD EPYC), summing to 8.1 min.", "r²SCAN+U single point with band energies, 2 runs (37 atoms, 96 k-points, spin-polarised): 2.6 min (bands at 30 k-points) and 4.0 min (bands at 116 k-points) on 16 vCPUs (AMD EPYC).", "Together these used 37 vCPU-hours."]}}